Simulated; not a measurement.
{"formula": "LiTlHfF6", "space_group": "P-31c", "property": "relaxed structure and formation energy", "method": {"name": "r²SCAN", "program": "our DFT code", "known_error": "On oxides and halides in our tests, it missed measured formation enthalpies by 0.07 eV per atom and volumes by 1% on average. Its competing phases and elements may have used any of our builds. Put on one zero, their energies agreed within 0.13 meV per atom in nine of ten, but about one magnetic run in fifty ended in another state."}, "notes": ["A learned potential took the relaxation's first steps, and DFT finished it. No distortion of lower symmetry was looked for, except any that an order of spins or orbitals brings, so the crystal may be unstable against one.", "The values with spin–orbit coupling rest on a further run, with no atom moved. All the others leave it out. In our tests on six compounds, our DFT code and VASP differed by 0.01 eV per atom on average in the coupling's effect on the formation energy.", "The hull is built from a list of measured and predicted phases of these elements, in the same method. Most of those were relaxed by a learned potential and then loosely by DFT, which in a few left the potential's cell as it was.", "In our tests the cohesive energies of 22 transition metals missed by 0.4 eV per atom on average, and a compound carries its elements' errors in proportion.", "Without spin–orbit coupling, which lowers free atoms of Tl, Pb, Bi and Po, the cohesive energy is too high.", "The formation energy is relative to bcc Li, hcp Tl, hcp Hf and F₂ molecules.", "Our list of phases has no other structure of this formula, so none was compared.", "The gap of a halide in r²SCAN is typically 25 to 35% too narrow, by our tests.", "With spin–orbit coupling a gap in r²SCAN is usually too narrow, so it needn't be nearer the real one than the gap without."], "structure": {"cell": {"a": 5.395, "c": 12.102}, "sites": [["Li", "2c", "1/3", "2/3", 0.25], ["Tl", "2b", 0, 0, 0], ["Hf", "2d", "2/3", "1/3", 0.25], ["F", "12i", 0.005, 0.3851, 0.6572]], "relaxed_in": "r²SCAN", "before_relaxation": {"source": "a calculated one from the Alexandria database", "space_group": "P-31c", "cell": {"a": 5.511, "c": 12.12}, "sites": [["Li", "2c", "1/3", "2/3", 0.25], ["Tl", "2b", 0, 0, 0], ["Hf", "2d", "2/3", "1/3", 0.25], ["F", "12i", 0.0107, 0.3898, 0.6568]]}}, "values": {"formation_energy_eV_per_atom": -3.406, "energy_above_hull_meV_per_atom": 37, "cohesive_energy_eV_per_atom": 5.11, "band_gap_eV": 5.94, "gap_is_direct": false, "least_direct_gap_eV": 6.13, "density_g_per_cm3": 5.48, "volume_Å3_per_atom": 16.95, "magnetic_order": "none", "formation_energy_with_spin_orbit_eV_per_atom": -3.382, "band_gap_with_spin_orbit_eV": 5.61, "least_direct_gap_with_spin_orbit_eV": 5.79, "dimensions_of_bonding": 3, "is_polar": false, "nearest_neighbours_Å": {"Hf–F": 2.0, "Li–F": 2.04, "Tl–F": 2.81}, "neighbours": {"Li": "6 F at 2.04 Å [LiF₆ octahedron, angles 78 to 98°]", "Tl": "6 F at 2.81 Å [TlF₆ octahedron, angles 79 to 101°]", "Hf": "6 F at 2.00 Å [HfF₆ octahedron, angles 80 to 98°]", "F": "1 Hf at 2.00 Å, 1 Li at 2.04 Å and 1 Tl at 2.81 Å"}, "shortest_distances_of_other_pairs_Å": {"Li–Hf": 3.12}, "lowest_mixture_of_other_formulas": [{"formula": "Li2HfF6", "space_group": "P-31m", "share_of_atoms": 0.5, "formation_energy_eV_per_atom": -3.712}, {"formula": "Tl2HfF6", "space_group": "C2/c", "share_of_atoms": 0.5, "formation_energy_eV_per_atom": -3.176, "structure_is_by_analogy": true}], "energy_above_that_mixture_meV_per_atom": 37}, "notes_on_the_results": {"notes": ["Through its 6 F, Li shares edges with 3 Hf, and corners with 6 Tl. Through its 6 F, Tl shares corners with 6 Li and 6 Hf. Through its 6 F, Hf shares edges with 3 Li, and corners with 6 Tl.", "No moments survive from a start with parallel spins.", "The band gap is indirect, from Γ to M. The least direct gap lies at M."]}, "run_times": {"relaxation_and_ground_state": ["The learned potential PET-MAD, first guess at the structure, which DFT may not use (18 atoms): 11 s on 4 vCPUs (AMD EPYC).", "Our DFT code, r²SCAN single point, 2 runs (18 atoms): 5 s (32 k-points) and 19 s (48 k-points, spin-polarised) on 4 vCPUs (Intel Xeon).", "Our DFT code, r²SCAN relaxation, 2 runs (18 atoms): 10 s (147 k-points, 2 steps) and 17 s (48 k-points, 7 steps) on 16 vCPUs (Intel Xeon).", "Our DFT code, r²SCAN single point with band energies (18 atoms, 48 k-points, bands at 36 k-points): 8 s on 16 vCPUs (Intel Xeon).", "Our DFT code, r²SCAN single point with band energies (18 atoms, 48 k-points, bands at 9 k-points): 13 s on 4 vCPUs (Intel Xeon).", "Our DFT code, r²SCAN+SOC single point with band energies, 2 runs (18 atoms, 32 k-points): 13 s (with a search for the band edges over many further k-points) and 15 s (bands at 9 k-points) on 16 vCPUs (Intel Xeon).", "Together these used 20 vCPU-minutes."]}}